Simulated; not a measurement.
{"formula": "Na2Pb(SeO4)2", "space_group": "R-3m", "property": "relaxed structure and formation energy", "method": {"name": "r²SCAN", "program": "dft", "known_error": "On oxides and halides in our tests, it missed measured formation enthalpies by 0.07 eV per atom and volumes by 1% on average. Its competing phases and elements may have used any of our builds. Put on one zero, their energies agreed within 0.13 meV per atom in nine of ten, but about one magnetic run in fifty ended in another state."}, "notes": ["A learned potential took the relaxation's first steps, and DFT finished it. No distortion of lower symmetry was looked for, except any that an order of spins or orbitals brings, so the crystal may be unstable against one.", "The values with spin–orbit coupling rest on a further run, with no atom moved. All the others leave it out. In our tests on four compounds of Pb, formation energies lay 0.12 eV per atom below measured enthalpies on average without the coupling, and 0.03 below with it.", "The hull is built from a list of measured and predicted phases of these elements, in the same method. Most of those were relaxed by a learned potential and then loosely by DFT, which in a few left the potential's cell as it was.", "Without spin–orbit coupling, which lowers free atoms of Tl, Pb, Bi and Po, the cohesive energy is too high.", "A label such as O1 counts that element's sites, in the structure's order.", "The formation energy is relative to bcc Na, fcc Pb, trigonal Se and O₂ molecules.", "Our list of phases has no other structure of this formula, so none was compared.", "The gap in r²SCAN is typically 20 to 30% too narrow, by our tests.", "With spin–orbit coupling a gap in r²SCAN is usually too narrow, so it needn't be nearer the real one than the gap without."], "values": {"formation_energy_eV_per_atom": -1.261, "energy_above_hull_meV_per_atom": 22, "cohesive_energy_eV_per_atom": 3.78, "band_gap_eV": 4.04, "gap_is_direct": false, "least_direct_gap_eV": 4.65, "density_g_per_cm3": 5.04, "volume_Å3_per_atom": 13.66, "magnetic_order": "none", "formation_energy_with_spin_orbit_eV_per_atom": -1.231, "band_gap_with_spin_orbit_eV": 3.82, "least_direct_gap_with_spin_orbit_eV": 4.45, "dimensions_of_bonding": 3, "is_polar": false, "nearest_neighbours_Å": {"Se–O": 1.64, "Na–O": 2.44, "Pb–O": 2.58}, "neighbours": {"Na": "10 O (1 at 2.44, 3 at 2.56 and 6 at 2.87 Å)", "Pb": "6 O at 2.58 Å", "Se": "4 O (1 at 1.64 and 3 at 1.65 Å) [SeO₄ tetrahedron]", "O1": "1 Se at 1.64 Å and 1 Na at 2.44 Å", "O2": "1 Se at 1.65 Å, 3 Na (1 at 2.56 and 2 at 2.87 Å) and 1 Pb at 2.58 Å"}, "shortest_distances_of_other_pairs_Å": {"Na–Na": 3.46, "Na–Pb": 3.93}, "lowest_mixture_of_other_formulas": [{"formula": "Na2SeO4", "space_group": "Fddd", "share_of_atoms": 0.538, "formation_energy_eV_per_atom": -1.49, "structure_is_from": "the Materials Project"}, {"formula": "PbSeO4", "space_group": "P2_1/c", "share_of_atoms": 0.462, "formation_energy_eV_per_atom": -1.043, "structure_is_from": "the Materials Project"}], "energy_above_that_mixture_meV_per_atom": 22}, "structure": {"cell": {"a": 5.579, "c": 19.762}, "sites": [["Na", "6c", 0, 0, 0.1986], ["Pb", "3a", 0, 0, 0], ["Se", "6c", 0, 0, 0.4054], ["O", "6c", 0, 0, 0.3223], ["O", "18h", 0.1609, 0.8391, 0.5667]], "relaxed_in": "r²SCAN", "before_relaxation": {"source": "a calculated one, made by putting other elements into a structure from the Materials Project or the Crystallography Open Database and relaxing it with the learned potential PET-OMat", "space_group": "R-3m", "cell": {"a": 5.697, "c": 20.072}, "sites": [["Na", "6c", 0, 0, 0.1994], ["Pb", "3a", 0, 0, 0], ["Se", "6c", 0, 0, 0.4044], ["O", "6c", 0, 0, 0.3213], ["O", "18h", 0.1607, 0.8393, 0.5678]]}}, "notes_on_the_results": {"notes": ["Through its 10 O, Na shares faces with 3 Na and 1 Pb, edges with 3 Pb and 3 Se, and corners with 6 Na and 4 Se. Through its 6 O, Pb shares faces with 2 Na, edges with 6 Na, and corners with 6 Se. Through its 4 O, Se shares edges with 3 Na, and corners with 4 Na and 3 Pb.", "No moments survive from a start with parallel spins.", "The band gap is indirect, from a point near k = (0.17, 0.42, 1) to the zone-boundary point k = (0, 0, 1.5). The least direct gap lies at the zone-boundary point k = (0, 0, 1.5). Here k is in the reciprocal axes of the conventional cell."]}, "run_times": {"relaxation_and_ground_state": ["The learned potential PET-MAD, first guess at the structure, which DFT may not use (13 atoms): 16 s on 4 vCPUs (AMD EPYC).", "r²SCAN single point, 2 runs (13 atoms): 6 s (36 k-points) and 14 s (4×4×4 k-mesh, spin-polarised) on 4 vCPUs (Intel Xeon).", "r²SCAN relaxation (13 atoms, 4×4×4 k-mesh, 7 steps): 21 s on 4 vCPUs (Intel Xeon).", "r²SCAN relaxation (13 atoms, 245 k-points, 2 steps): 9 s on 16 vCPUs (Intel Xeon).", "r²SCAN single point with band energies, 3 runs (13 atoms, 4×4×4 k-mesh): from 10 s (bands at 22 k-points) to 15 s (bands at 51 k-points) on 4 vCPUs (Intel Xeon), summing to 37 s.", "r²SCAN+SOC single point with band energies, 2 runs (13 atoms, 36 k-points): 4 s (bands at 11 k-points) and 7 s (with a search for the band edges over many further k-points) on 16 vCPUs.", "Together these used 12 vCPU-minutes."]}}